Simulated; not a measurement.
{"formula": "CaCu2Zn", "space_group": "P6_3/mmc", "property": "Bader charges", "method": {"name": "r²SCAN, with Bader's analysis of the density", "program": "our DFT code", "known_error": "In our tests on over 100 crystals, our DFT code's and VASP's mean charges of an element differed by 0.01 e in the median, and by about 0.3 e at most, in perchlorates, where our DFT code's match a calculation with all the electrons."}, "notes": ["A Bader charge is not an oxidation state: in a salt it's usually smaller, and in an alloy it also counts how the atoms share the space.", "Our own script averages the atoms' charges, and gives any maximum of the density on a bond between two like atoms of a non-metal or metalloid to those atoms.", "Electrons between the atoms, as in an electride, count as an atom's unless the density has a maximum there."], "structure": {"cell": {"a": 4.195, "c": 9.81}, "sites": [["Ca", "2c", "1/3", "2/3", 0.25], ["Cu", "4f", "1/3", "2/3", 0.5402], ["Zn", "2a", 0, 0, 0]], "relaxed_in": "r²SCAN", "starting_structure": "a calculated one from the Alexandria database"}, "values": {"mean_charges_e": {"Ca": 1.39, "Cu": -0.6, "Zn": -0.19}, "mean_basin_volumes_Å3": {"Ca": 15.4, "Cu": 19.9, "Zn": 19.6}}, "ground_state": {"method": "r²SCAN", "program": "our DFT code", "energy_above_hull_meV_per_atom": 15, "magnetic_order": "none"}, "run_times": {"this_property": ["Our DFT code, r²SCAN single point with Bader charges (8 atoms, 720 k-points): 16 s on 4 vCPUs (Intel Xeon)."]}}